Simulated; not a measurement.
{"formula": "MgCd(CO3)2", "space_group": "R-3", "property": "spin–orbit splittings at the band edges", "method": {"name": "r²SCAN with spin–orbit coupling", "program": "dft", "known_error": "In our tests on 11 semiconductors with no atom heavier than tellurium, r²SCAN's split-off energies were typically 5% under the measured ones (in Carrier and Wei, arXiv:cond-mat/0403409), while its gaps are usually too narrow, and its spin splittings have had only one test against measurement (Sakano et al., arXiv:1205.3005)."}, "notes": ["The bands, and so the gap, were made self-consistent with spin–orbit coupling, with no atom moved.", "The crystal has an inversion, which with time reversal keeps every level twofold, so no band's spins are split.", "Coordinates of k are in the reciprocal axes of the conventional cell.", "The remaining notes are on the crystal's structure and ground state.", "The gap in r²SCAN is typically 20 to 30% too narrow, by our tests."], "values": {"r²SCAN_gap_without_the_coupling_eV": 4.42, "r²SCAN_gap_with_the_coupling_eV": 4.42, "valence_top_at": "zone-boundary point k = (0.5, 0, 0.5)", "conduction_bottom_at": "Γ", "valence_spin_splitting_meV": 0, "valence_spin_splitting_coefficient_α_eV_Å": 0, "conduction_spin_splitting_meV": 0, "conduction_spin_splitting_coefficient_α_eV_Å": 0}, "structure": {"cell": {"a": 4.787, "c": 15.572}, "sites": [["Mg", "3a", 0, 0, 0], ["Cd", "3b", 0, 0, 0.5], ["C", "6c", 0, 0, 0.2553], ["O", "18f", 0.0285, 0.2815, 0.7452]], "relaxed_in": "r²SCAN", "starting_structure": "a calculated one from the Materials Project"}, "ground_state": {"method": "r²SCAN", "program": "dft", "energy_above_hull_meV_per_atom": 0, "magnetic_order": "none"}, "notes_on_the_results": {"notes": ["Without the coupling, neither edge is a threefold level that lies clear of the other bands, so no split-off energy is given."]}, "run_times": {"this_property": ["r²SCAN+SOC single point with band energies (10 atoms, 100 k-points, with a search for the band edges over many further k-points): 8 s on 16 vCPUs (Intel Xeon)."]}}